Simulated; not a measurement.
{"formula": "LaNiPuO6", "space_group": "P-31c", "property": "refractive index and optical absorption", "method": {"name": "r²SCAN+U by independent particles, moved to HSE06's gap, without excitons, local fields, phonons or spin–orbit coupling", "program": "dft", "known_error": "We have no test on magnets, and in our tests on 54 other crystals with direct gaps over 1.2 eV, it missed the refractive index measured below the gap by 3% on average."}, "notes": ["Spin–orbit coupling, which is left out, splits a partly filled f shell, and may change the gap and this spectrum markedly.", "The onsets share the error of HSE06's gap. We have no test on such magnets, and in our tests on four magnetic dioxides of actinides HSE06 missed the measured gap by 0.3 eV on average.", "The remaining notes are on the crystal's structure and ground state.", "A partly filled 5f shell has several states in r²SCAN, and a calculation can end in one that is up to 0.1 eV per atom above the lowest, with another gap and another ranking of the magnetic orders.", "r²SCAN puts the filled 5f levels of plutonium too high and the empty ones too low, so the real gap may be much wider than r²SCAN's, as it was by 1.5 to 2 eV in our tests of three dioxides.", "With spin–orbit coupling a gap in r²SCAN+U is usually too narrow, so it needn't be nearer the real one than the gap without.", "r²SCAN+U can choose the wrong magnetic order, or give one to a crystal that really has none."], "caution": "The crystal's structure or ground state is in some doubt; see the notes after the results.", "structure": {"cell": {"a": 5.268, "c": 10.631}, "sites": [["La", "2b", 0, 0, 0], ["Ni", "2c", "1/3", "2/3", 0.25], ["Pu", "2d", "2/3", "1/3", 0.25], ["O", "12i", 0.0095, 0.3644, 0.6436]], "relaxed_in": "r²SCAN+U (U = 2.4 eV on Ni)", "starting_structure": "a calculated one from the Alexandria database"}, "values": {"refractive_index_at_long_wavelengths": 2.28, "electronic_permittivity": 5.18, "refractive_index_at_589_nm": 2.44, "refractive_index_at_589_nm_by_polarisation": {"across c": 2.49, "along c": 2.35}, "birefringence_at_long_wavelengths": 0.092, "birefringence_at_589_nm": 0.135, "abbe_number": null, "onset_of_direct_absorption_at_1_per_μm_eV": 2.78, "onset_above_band_gap_eV": 0.07, "onset_of_direct_absorption_at_10_per_μm_eV": 2.9, "direct_absorption_at_589_nm_per_μm": 0, "efficiency_of_an_ideal_solar_cell_0.5_μm_thick_by_direct_absorption_percent": 7.4}, "ground_state": {"method": "r²SCAN+U", "program": "dft", "energy_above_hull_meV_per_atom": 43, "magnetic_order": "antiferromagnetic", "kind_of_order_is_decided_in_this_method": false}, "notes_on_the_results": {"notes": ["Every transition is moved up by 1.08 eV, which makes the least direct gap 2.71 eV, as in HSE06. That is also its band gap.", "The transition across r²SCAN+U's least direct gap, at M, is forbidden or nearly so: its Kane energy 2|p|²/m is under 0.01 eV. No transition at that point up to 3.0 eV higher has a mean Kane energy of 1 eV.", "Up to 10 eV, the mean ε₂, smoothed by 0.1 eV, has 7 peaks, of which the lowest in energy and the most prominent are 3.5 at 3.2 eV, 3.6 at 3.7 eV, 6.3 at 6.7 eV and 6.2 at 7.5 eV.", "The mean index rises by 0.2066 from 656 to 486 nm, for an Abbe number of 7.0, which doesn't count, since the crystal absorbs at or near those wavelengths.", "Sunlight (AM1.5G) offers 3.9 mA/cm² above the band gap of 2.71 eV, of which a film 500 nm thick on a mirror, with no reflection at its front, absorbs 3.4. With only the radiative loss of a perfect absorber with that gap, a film's efficiency would be 7.4%.", "In a magnet one shift for all transitions is crude, and those within an ion's own shell, which colour many such crystals, are missing. With Pu, spin–orbit coupling could lower the edge by anything from almost nothing to about 1.2 eV, and no value from this spectrum is corrected for that. If p, d or f levels of Pu form a band edge, spin–orbit coupling mixes them, which can brighten a weak or forbidden transition, though not one that parity forbids. r²SCAN+U misplaces the f levels of La and Pu, so the transitions from or to them are unreliable.", "The remaining notes are on the crystal's structure and ground state.", "The ground state's moments on plutonium are the spins alone, without the orbital moments that spin–orbit coupling brings. The real moments on plutonium, and their order, may be quite different, or they may vanish.", "The magnetic order is undecided, since the lowest states are too close to rank with confidence.", "The gap depends on the order: in r²SCAN+U and on the same k-points, another state, with a net moment of 1.0 μB per formula unit, has a gap that is 0.07 eV narrower."]}, "run_times": {"this_property": ["HSE06 single point, 2 runs (18 atoms, 32 k-points, spin-polarised): 1.7 to 2.7 min each on 16 vCPUs.", "PBEsol+U single point, 2 runs (18 atoms, 12 k-points, spin-polarised): 18 s each on 4 vCPUs (Intel Xeon).", "PBEsol+U search for the lowest filling of the orbitals (18 atoms, 12 k-points, spin-polarised, light settings): 54 s on 4 vCPUs (Intel Xeon).", "r²SCAN+U single point with independent-particle optics, 2 runs (18 atoms, 196 k-points, spin-polarised): 56 s (1 k-point for the optics, 85 empty bands) and 7.9 min (113 empty bands, k·p interpolation between the k-points) on 16 vCPUs.", "Together these used 3.6 vCPU-hours."]}}